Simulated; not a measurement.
{"formula": "VSbF5", "space_group": "C2/c", "property": "orbital make-up of the electronic states", "method": {"name": "r²SCAN+U (U = 1 eV on V), with Löwdin's projections of the states", "program": "our DFT code", "known_error": "In our tests on eleven compounds of Cr to Ni, VASP's U, which acts on other orbitals than our DFT code's, gave the d states 1 to 9 points more of the valence edge, in one made the lowest empty state another band's, and moved the d states' centre up by up to 0.4 eV and the anion's p down by up to 0.6 in the five where those were compared, while another choice of orbitals often changes a share by 10 to 60% of itself."}, "notes": ["Our DFT code projects the states on free atoms' orbitals, made orthogonal by Löwdin's method, and our own script averages over energy, so counts and shares are approximate.", "A shell's centre is the mean energy of the middle 80% of its filled states, over all its element's atoms, and its marks are the means around their 10% and 90% points. Its count includes its share of the bonds, so a formally empty shell has one too.", "What a shell has below the lowest energy that is counted, as in the 2s bands of N, O and F, is left out, so its count can be short.", "Energies are from the valence-band top, and states are counted down to −12 eV, or −17 for Sb 5s. A shell may have gaps between its marks, so its centre is a mean and needn't be a level. Weight in a distant band can pull a mark far out, and the centre too.", "The U lowers the filled states of the shell that it acts on and raises the empty ones, so these figures depend on its size.", "The shares of the highest filled and the lowest empty state are means over any states that are degenerate with them. Those within 0.3 eV can differ, since a flatter band nearby can outweigh that state.", "The rest of the states lies in shells that aren't named, such as most elements' outer s, or in no orbital, as between the atoms. Most metals' empty p shells aren't projected on, so their neighbours' counts and shares take in part of that weight.", "These states are calculated without spin–orbit coupling, which would split Sb 5p.", "The remaining notes are on the crystal's structure and ground state.", "In our tests on five chlorides and bromides, the gap in r²SCAN with a U was up to 1.5 eV too narrow. We have tested no fluoride, whose gap may be several eV too narrow.", "r²SCAN+U can choose the wrong magnetic order, or give one to a crystal that really has none."], "structure": {"cell": {"a": 8.434, "b": 6.785, "c": 7.943, "beta": 110.19}, "sites": [["V", "4a", 0, 0, 0], ["Sb", "4e", 0, 0.4957, 0.25], ["F", "4e", 0, 0.0688, 0.25], ["F", "8f", 0.0486, 0.3025, 0.5902], ["F", "8f", 0.2438, 0.4342, 0.9092]], "relaxed_in": "r²SCAN+U (U = 1 eV on V)", "starting_structure": "a calculated one from the Alexandria database"}, "values": {"filled_shells": {"V 3d": {"electrons_per_atom": 3.4, "centre_eV": -0.8, "lower_mark_eV": -6.4, "upper_mark_eV": 0.0}, "Sb 5s": {"electrons_per_atom": 1.7, "centre_eV": -8.44, "lower_mark_eV": -12.0, "upper_mark_eV": -3.7}, "Sb 5p": {"electrons_per_atom": 1.1, "centre_eV": -7.52, "lower_mark_eV": -8.9, "upper_mark_eV": -3.8}, "F 2p": {"electrons_per_atom": 5.6, "centre_eV": -6.7, "lower_mark_eV": -8.8, "upper_mark_eV": -5.0}}, "shares_within_0.3_eV_of_the_valence_band_top_percent": {"V 3d": 91, "F 2p": 8, "Sb 5p": 1, "the rest": 1}, "shares_within_0.3_eV_of_the_conduction_band_bottom_percent": {"Sb 5p": 70, "F 2p": 13, "V 3d": 6, "the rest": 11}, "shares_of_the_highest_filled_state_percent": {"V 3d": 90, "F 2p": 9, "Sb 5p": 1, "the rest": 1}, "shares_of_the_lowest_empty_state_percent": {"Sb 5p": 66, "F 2p": 12, "V 3d": 10, "the rest": 11}}, "ground_state": {"method": "r²SCAN+U", "program": "our DFT code", "energy_above_hull_meV_per_atom": 135, "magnetic_order": "antiferromagnetic"}, "run_times": {"this_property": ["Our DFT code, r²SCAN+U single point with density of states (14 atoms, 100 k-points, 968-point k-mesh for the density of states, spin-polarised): 67 s on 16 vCPUs (AMD EPYC)."]}}